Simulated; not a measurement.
{"formula": "ReNCl4", "space_group": "I4", "property": "spontaneous polarisation and its reversal", "method": {"name": "r²SCAN+rVV10, by the Berry phase along a path from a relaxed non-polar structure, at 0 K", "program": "The DFT code, with our own scripts for that structure, the path, the branch and the barrier", "known_error": "In our tests on 22 ferroelectric phases, the polarisation at 0 K was typically 28% from the one measured at finite temperature and usually too high, by half or more in all five with barriers under 5 meV per atom. At worst it was 6.6 times the measured one in SrBi₂Ta₂O₉ and 3.5 times in Sn₂P₂S₆, or 1.9 and 2.3 times other published values, which we took up only after seeing those misses. No measurement tests the barrier or the field."}, "notes": ["The polarisation is the change from the reference, a non-polar structure halfway to the reversed crystal, on the one branch that the Berry phase follows over 9 points of a path from there to the crystal, which are interpolated and not relaxed. It is the charge that this route carries, and one that moves other atoms, or turns whole molecules, can give another size or the opposite sign.", "The reference was relaxed with its symmetry held, and is given with its own axes, origin and order of sites.", "The shifts of the crystal's sites run from the reference to the crystal, and are measured from the mean of the Cl atoms.", "The reference is the top of the path. Another route could be easier.", "The ideal field comes from the path's steepest slope of the energy against the polarisation, with the whole crystal turning over at once. Real crystals switch at far lower fields, by moving the walls between domains, if they don't break down first.", "References were sought only in the crystal's primitive cell. An antipolar order that needs a larger cell wasn't tried, and could lie far lower, even below the crystal.", "The values leave out spin–orbit coupling.", "The remaining notes are on the crystal's structure and ground state.", "The gap of a halide in r²SCAN+rVV10 is typically 25 to 35% too narrow, by our tests."], "caution": "Some of these results are doubtful; see the notes after them.", "structure": {"cell": {"a": 8.216, "c": 4.002}, "sites": [["Re", "2a", 0, 0, 0], ["N", "2a", 0, 0, 0.4161], ["Cl", "8c", 0.0756, 0.7351, 0.9121]], "relaxed_in": "r²SCAN+rVV10", "starting_structure": "a calculated one from the Materials Project"}, "values": {"spontaneous_polarisation_μC_per_cm2": 57.6, "switching_barrier_upper_bound_meV_per_atom": 120, "polar_well_depth_upper_bound_meV_per_atom": 120, "ideal_switching_field_upper_bound_MV_per_cm": 38.8, "its_components_along_the_axes_μC_per_cm2": {"c": 57.6}, "quanta_between_branches_μC_per_cm2": {"c": 47.5}, "shifts_along_the_polarisation_Å": {"Re": 0.35, "N": 0.02, "Cl": 0.0}, "reference_band_gap_eV": 0.57, "reference_energy_above_the_crystal_meV_per_atom": 120, "reference_structure": {"space_group": "I4/m", "cell": {"a": 8.363, "c": 3.725}, "sites": [["Re", "2a", 0, 0, 0], ["N", "2b", 0, 0, 0.5], ["Cl", "8h", 0.0762, 0.2645, 0]]}}, "ground_state": {"method": "r²SCAN+rVV10", "program": "dft", "energy_above_hull_meV_per_atom": 108, "magnetic_order": "none"}, "notes_on_the_results": {"notes": ["The polarisation is more than these shifts could carry, so its branch is doubtful.", "The path has a gap at every point that was calculated.", "The remaining notes are on the crystal's structure and ground state.", "Learned potentials relaxed some other structures of this formula and put them higher, and DFT didn't calculate them, so one may still be lower."]}, "run_times": {"this_property": ["r²SCAN+rVV10 relaxation, 2 runs (6 atoms): 12 s (81 k-points, 8 steps) and 12 s (160 k-points, 5 steps) on 4 vCPUs (AMD EPYC).", "r²SCAN+rVV10 relaxation (6 atoms, 320 k-points, 2 steps): 8 s on 16 vCPUs (AMD EPYC).", "r²SCAN+rVV10 single point with band energies, 2 runs (6 atoms, 160 k-points): 8 s (bands at 18 k-points) and 12 s (bands at 166 k-points) on 4 vCPUs (AMD EPYC).", "r²SCAN+rVV10 single point with Berry-phase polarisation, 9 runs (6 atoms, 10×10×10 k-mesh): 7 to 10 s each on 16 vCPUs (AMD EPYC), summing to 78 s.", "Together these used 26 vCPU-minutes."]}}